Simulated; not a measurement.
{"material": "amorphous Ga₁₁Te₈₉", "family": "selector and phase-change alloys", "design": {"base": "Te", "second": "Ga", "second_percent": 11, "third": null, "third_percent": 0, "fourth": null, "fourth_percent": 0}, "nominal_atomic_percent": {"Ga": 11.0, "Te": 89.0}, "method": "One cell of this glass. A learned potential (a NEP) made a melt of about 100 atoms at 1400 K. The DFT code then cooled it on r²SCAN+rVV10's own forces, from 1200 to 300 K at 14 K/ps under 0.3 GPa, at Γ, with large-core PAW datasets, a cutoff of 300 eV, a smearing of 0.15 eV, steps of 12 fs and a loose convergence of the electrons. It then relaxed the atoms and the volume at 0 K, with its usual datasets. One cell's values scatter about the glass's. The load was chosen to bring six trial glasses near their measured densities when a learned potential cooled them. So fast a quench leaves more disorder than a real glass has, and the composition may really crystallise or unmix. The DFT code calculated the cells in r²SCAN+rVV10 at Γ, without spin. A cell counts as relaxed if no force is over 0.15 eV/Å. A learned potential proposes how the ions follow a strain or a field, and directions in which it slides are pinned. That can leave one cell's modulus a fifth too high. The moduli are Voigt's averages, an upper bound. Neighbours are counted within 0.4 Å of the sum of their covalent radii but not across four-membered rings, and their means are over the atoms. The mean bond length averages each kind of bond's median. The formation energy is from the elements' crystals, in the same build and at the same cutoff but on their own k-meshes, with no correction. The electrons' responses are plain r²SCAN's. ε∞ and the Born charges are by perturbation theory, on a shifted 2×2×2 mesh. The spectrum is the DFT code's, of independent electrons on a 2×2×2 mesh, with the empty bands raised by HSE06's shift. Tauc's line is fitted where α is 100,000 to 400,000 per cm. The index is at 1550 nm, from that spectrum alone. The index leaves out the defects' absorption, below the Tauc gap or under 0.25 eV in r²SCAN. From that cut up to the foot of the range of Tauc's fit, or to 0.2 eV above the cut if that is higher, ε₂ is capped by a curve of Tauc's form, (1 − cut/E)², which is scaled to meet the spectrum there, so that ε₂ falls to zero with no step. That shape is a choice. The cut, and the share of ε₂ that the cap keeps, are the whole glass's. A nearly gapless cell's index can be a fifth from the others'. In plain r²SCAN this cell's gap is 0.62 eV at Γ, but 0.38 eV on the spectrum's mesh, so a gap at Γ overstates its band gap.", "check_against_measurements": "None of these values has been checked against measurements.", "atoms_in_the_cell": {"Ga": 12, "Te": 92}, "density_g_per_cm3": 5.502, "youngs_modulus_gpa": null, "mean_coordination": 2.519, "mean_bond_length_angstrom": 2.759, "formation_energy_ev_per_atom": -0.0, "static_dielectric_constant": 29.745, "refractive_index": 4.405, "tauc_gap_ev": 0.598, "bulk_modulus_gpa": null, "shear_modulus_gpa": null, "electronic_dielectric_constant": 16.113, "hse06_gap_between_levels_at_gamma_ev": 0.881, "failures": [], "structure_relaxed_by_dft": {"cubic_cell_side_angstrom": 15.598, "positions_angstrom": {"Ga": [[14.915, 2.362, 2.237], [11.623, 2.988, 11.47], [10.098, 9.524, 0.485], [11.059, 0.321, 13.776], [1.289, 1.935, 14.18], [2.876, 4.25, 12.357], [2.993, 9.098, 7.868], [15.093, 15.459, 5.114], [10.518, 12.592, 7.566], [1.339, 3.13, 6.173], [3.047, 0.547, 10.796], [6.355, 9.837, 9.236]], "Te": [[14.841, 13.083, 6.089], [10.278, 0.444, 9.1], [15.125, 11.506, 12.567], [1.643, 2.638, 3.509], [0.88, 12.149, 0.624], [11.041, 6.216, 12.652], [13.769, 5.627, 7.375], [8.17, 12.29, 13.875], [12.546, 2.037, 15.249], [13.419, 7.774, 11.127], [8.141, 12.079, 3.68], [4.128, 5.045, 5.89], [0.066, 7.758, 14.184], [8.952, 9.894, 9.81], [6.193, 10.338, 13.149], [8.119, 14.941, 2.517], [1.201, 2.307, 11.545], [3.21, 0.308, 14.783], [14.727, 5.34, 10.797], [11.19, 14.949, 6.719], [9.776, 4.852, 4.901], [4.669, 7.379, 12.499], [6.029, 7.227, 9.598], [5.121, 10.32, 6.97], [2.112, 15.465, 8.438], [13.253, 3.274, 5.482], [9.499, 1.856, 12.439], [14.854, 8.432, 2.918], [8.521, 8.776, 4.875], [1.78, 15.503, 3.833], [2.918, 14.153, 12.613], [8.673, 7.77, 12.825], [14.938, 1.683, 7.125], [3.584, 6.496, 8.41], [2.179, 10.182, 10.149], [5.416, 15.345, 2.624], [10.362, 14.151, 15.531], [11.411, 9.97, 2.714], [6.582, 2.276, 5.961], [2.139, 8.548, 0.32], [11.055, 10.291, 13.727], [7.766, 3.59, 8.172], [13.559, 3.904, 13.054], [10.662, 5.006, 10.082], [5.368, 3.91, 11.74], [4.267, 10.276, 2.925], [2.323, 12.246, 3.054], [9.975, 3.268, 1.057], [13.684, 8.861, 0.411], [10.825, 8.49, 7.4], [12.49, 12.528, 14.594], [1.348, 9.451, 5.852], [13.164, 0.896, 3.613], [14.118, 4.707, 1.463], [7.597, 10.257, 0.725], [8.542, 2.487, 3.97], [3.718, 12.842, 7.811], [8.163, 12.113, 6.47], [7.46, 14.936, 6.526], [4.626, 4.943, 2.787], [12.387, 10.802, 7.158], [12.801, 0.934, 10.166], [4.527, 3.218, 0.628], [0.724, 6.16, 2.436], [5.523, 1.269, 10.855], [2.066, 6.627, 11.67], [10.333, 3.17, 7.284], [6.83, 8.263, 2.629], [6.274, 14.277, 14.341], [13.591, 11.336, 10.112], [0.026, 14.197, 12.357], [0.963, 5.678, 6.502], [3.422, 2.338, 7.449], [2.867, 11.073, 14.697], [15.196, 9.226, 9.254], [4.929, 14.183, 5.71], [5.132, 11.507, 10.847], [4.829, 13.196, 0.933], [3.062, 8.059, 4.223], [2.208, 4.262, 15.018], [14.272, 12.316, 3.523], [12.514, 14.397, 12.174], [7.873, 6.445, 6.232], [7.379, 5.807, 14.386], [12.468, 7.23, 5.497], [4.524, 7.131, 15.403], [8.46, 5.756, 1.384], [15.049, 0.718, 0.048], [8.149, 1.368, 0.277], [11.432, 12.632, 3.514], [11.112, 7.085, 0.818], [9.577, 12.59, 10.019]]}}, "notes_on_the_results": {"why_null": "Values of youngs_modulus_gpa, bulk_modulus_gpa and shear_modulus_gpa that aren't known to be sound are left out."}, "run_times": ["melt and quench on a learned NEP in LAMMPS, and an anneal on PET-MAD-S 1.6, of which only 4 hot melts are used here, 6 runs (97 to 104 atoms): 661 to 876 s each on 4 vCPUs (AMD EPYC).", "r²SCAN+rVV10 dynamics in the DFT code, for one of a quench's four stages, 16 runs (97 to 104 atoms): 155 to 258 s each on one H100.", "r²SCAN+rVV10 relaxation, 4 runs (97 to 104 atoms): 103 to 271 s each on 8 vCPUs (AMD EPYC).", "r²SCAN optical spectrum and HSE06 levels in the DFT code, 4 runs (97 to 104 atoms): 267 to 502 s each on 16 vCPUs (Intel Xeon).", "r²SCAN+rVV10 elastic constants in the DFT code, with the ions' moves proposed by the learned potential PET-MAD-S 1.6, 4 runs (97 to 104 atoms): 179 to 303 s each on 16 vCPUs (AMD EPYC, Intel Xeon).", "r²SCAN response to a field in the DFT code, 2 runs (103 to 104 atoms): 25 to 42 s each on one H100.", "r²SCAN+rVV10 force constants in the DFT code, along moves proposed by the learned potential PET-MAD-S 1.6, 2 runs (103 to 104 atoms): 108 to 155 s each on 16 vCPUs (AMD EPYC)."]}